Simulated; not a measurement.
{"formula": "Ge3Si13", "space_group": "P1", "property": "refractive index and optical absorption", "method": {"name": "r²SCAN by independent particles, moved to HSE06's gap, without excitons, local fields, phonons or spin–orbit coupling", "program": "dft", "known_error": "In our tests on 54 crystals with direct gaps over 1.2 eV, it missed the refractive index measured below the gap by 3% on average, while Abbe numbers were about a quarter too high, and absorption near the edge was often only half the measured."}, "notes": ["The onsets share the error of HSE06's gap. In our tests on 150 semiconductors to which it gave 1 to 4 eV, HSE06 missed the measured gap by 0.3 eV on average, and was up to about 1 eV too narrow in ionic ones.", "Coordinates of k are in the reciprocal axes of the conventional cell."], "caution": "Some of these results are doubtful; see the notes after them.", "structure": {"cell": {"a": 6.714, "b": 8.667, "c": 12.257, "alpha": 106.43, "beta": 90, "gamma": 104.97}, "sites": [["Ge", "1a", 0, 0, 0], ["Ge", "1a", 0.0032, 0.497, 0.2536], ["Ge", "1a", 0.1283, 0.8701, 0.1274], ["Ge", "1a", 0.1905, 0.0639, 0.3193], ["Ge", "1a", 0.3793, 0.6246, 0.8759], ["Ge", "1a", 0.8143, 0.4341, 0.9385], ["Si", "1a", 0.0653, 0.1853, 0.6891], ["Si", "1a", 0.0655, 0.6875, 0.4431], ["Si", "1a", 0.13, 0.3708, 0.8758], ["Si", "1a", 0.1901, 0.5599, 0.5647], ["Si", "1a", 0.2516, 0.7503, 0.7496], ["Si", "1a", 0.2558, 0.2512, 0.0017], ["Si", "1a", 0.3173, 0.9346, 0.4436], ["Si", "1a", 0.3197, 0.4359, 0.189], ["Si", "1a", 0.3789, 0.1247, 0.6286], ["Si", "1a", 0.4431, 0.3147, 0.3156], ["Si", "1a", 0.4449, 0.8107, 0.0662], ["Si", "1a", 0.5025, 0.9987, 0.7522], ["Si", "1a", 0.5033, 0.4998, 0.5024], ["Si", "1a", 0.5612, 0.1819, 0.9396], ["Si", "1a", 0.566, 0.6866, 0.1912], ["Si", "1a", 0.6273, 0.3732, 0.626], ["Si", "1a", 0.6268, 0.8721, 0.3786], ["Si", "1a", 0.6854, 0.0616, 0.0664], ["Si", "1a", 0.6932, 0.5614, 0.8108], ["Si", "1a", 0.7492, 0.2452, 0.2538], ["Si", "1a", 0.7527, 0.7488, 0.5031], ["Si", "1a", 0.8139, 0.937, 0.6888], ["Si", "1a", 0.8719, 0.123, 0.3798], ["Si", "1a", 0.8734, 0.6217, 0.1282], ["Si", "1a", 0.9395, 0.8102, 0.8105], ["Si", "1a", 0.9394, 0.3113, 0.5655]], "relaxed_in": "r²SCAN", "starting_structure": "a calculated one from the Open Quantum Materials Database"}, "values": {"refractive_index_at_long_wavelengths": 3.39, "electronic_permittivity": 11.5, "refractive_index_at_589_nm": 3.86, "birefringence_at_long_wavelengths": 0.001, "birefringence_at_589_nm": 0.007, "abbe_number": null, "onset_of_direct_absorption_at_1_per_μm_eV": 2.63, "onset_above_band_gap_eV": 1.53, "onset_of_direct_absorption_at_10_per_μm_eV": 3.07, "direct_absorption_at_589_nm_per_μm": 0.22, "efficiency_of_an_ideal_solar_cell_0.5_μm_thick_by_direct_absorption_percent": 6.0}, "ground_state": {"method": "r²SCAN", "program": "dft", "energy_above_hull_meV_per_atom": 5, "magnetic_order": "none"}, "notes_on_the_results": {"notes": ["Every transition is moved up by 0.35 eV, which makes the least direct gap 1.22 eV, as in HSE06. The band gap in HSE06 is 1.10 eV, and without phonons nothing is absorbed between the two.", "The transition across r²SCAN's least direct gap, at a point near k = (0.03, 0.04, 0.04), is forbidden or nearly so: its Kane energy 2|p|²/m is under 0.01 eV. The first transition at that point whose mean Kane energy is 1 eV or more lies 1.81 eV higher.", "Direct absorption that is under 1 per μm, but can still matter in a thick piece, begins at the least direct gap of 1.22 eV.", "Some polarisation reaches 1 per μm at 2.59 eV, and at 2.67 eV all of them do, a spread of 0.08 eV. The first polarisation lies at 28° from a and the last at 54° from b, 84° apart.", "Up to 8 eV, the mean ε₂, smoothed, has a peak of 45 at 4.4 eV.", "Light of 589 nm lies above the direct gap, so the index there is the real part of a complex one, which we haven't tested and which can change fast with the wavelength. The mean index rises by 0.4686 from 656 to 486 nm, for an Abbe number of 6.1, which doesn't count, since the crystal absorbs at or near those wavelengths.", "Sunlight (AM1.5G) offers 44.3 mA/cm² above the band gap of 1.10 eV, of which a film 500 nm thick on a mirror, with no reflection at its front, absorbs 8.5 by direct transitions. With only the radiative loss of a perfect absorber with that gap, a film's efficiency would be 6.0%.", "The remaining notes are on the crystal's structure and ground state.", "At its size, the gap in r²SCAN is typically 20 to 40% too narrow, by our tests, and can be under half the real one."]}, "run_times": {"this_property": ["HSE06 single point with band energies (32 atoms, 18 k-points, bands at 5 k-points): 58 s on 32 vCPUs (AMD EPYC).", "r²SCAN single point with independent-particle optics, 2 runs (32 atoms, 64 k-points): 46 s (1 k-point for the optics, 45 empty bands) and 29 min (125 empty bands) on 16 vCPUs (AMD EPYC).", "Together these used 8.4 vCPU-hours."]}}